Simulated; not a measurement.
{"material": "amorphous Sn₆₉Al₁₉In₁₂ oxide", "family": "amorphous oxide semiconductors", "design": {"base": "Sn", "second": "Al", "second_percent": 19, "third": "In", "third_percent": 12, "fourth": null, "fourth_percent": 0}, "nominal_atomic_percent": {"Al": 6.68, "In": 4.22, "O": 64.85, "Sn": 24.25}, "method": "One cell of this glass, which learned potentials quenched from the melt and DFT then relaxed. One cell's values scatter about the glass's. Springs kept the hot anions from pairing. So fast a quench leaves more disorder than a real glass has, and the composition may really crystallise or unmix. VASP then calculated the cells in r²SCAN+rVV10 at one k-point, without spin. A cell counts as relaxed if no force is over 0.15 eV/Å. A learned potential proposes how the ions follow a strain or a field, and directions in which it slides are pinned. That can leave one cell's modulus a fifth too high. The moduli are Voigt's averages, an upper bound. Neighbours are counted within 1.32 times the cation's usual distance to its three nearest anions, and their means are over the cations. The mean bond length averages each kind of bond's median. The formation energy is from the elements' crystals and molecules, whose runs had their own cutoff and k-meshes, with no correction. The electrons' responses are plain r²SCAN's. ε∞ is from our DFT code, by perturbation theory on a 3×3×3 mesh, with the cells as VASP had relaxed them. The ions' part of κ is VASP's, with Born charges from a finite field at one k-point. The spectrum is VASP's, of independent electrons on a 3×3×3 mesh, with the empty bands raised by HSE06's shift. Tauc's line is fitted where α is 30,000 to 200,000 per cm, and no gap is given where it ends well below the cells' lowest transitions. The index is at 633 nm, from our DFT code's ε∞, with that spectrum's dispersion.", "check_against_measurements": {"summary": "Against measurements on dense films and bulk glasses of oxides and oxynitrides, this method's mean error, and its root-mean-square error in a change, were: density 1% low and 5% (45 cases); Young's modulus 18% low and 21% (29 cases); index 1% high and 3% (34 cases); dielectric constant κ 3% low and 37% (76 cases); Tauc gap 13% low and 23% (31 cases, and 1 with no value). Over amorphous materials of all sorts, they were 1% high and 2% for 50 bond lengths, and 1% high and 13% for 53 coordination numbers. No formation energy or thermal conductivity was compared. Those cases had ε∞ from VASP's finite field at one k-point, so the index and κ with our DFT code's ε∞ haven't been compared with measurements.", "properties": {"density": {"bar": "met", "least_change_taken_as_resolved": "12%"}, "Young's modulus": {"bar": "missed, with an error in a change of 21% (23% among films), against a bar of 11% and 64% for predicting no change", "least_change_taken_as_resolved": "26%"}, "refractive index": {"bar": "missed, with an error in a change of 4.1% among films, against a bar of 3.5% and 19% for predicting no change", "least_change_taken_as_resolved": "7%"}, "dielectric constant κ": {"bar": "missed, with an error in a change of 37% (45% among films), against a bar of 15% and 90% for predicting no change", "least_change_taken_as_resolved": "57%"}, "mean bond length": {"bar": "missed, with an error in a change of 2.7% among films, against a bar of 2% and 22% for predicting no change", "least_change_taken_as_resolved": "4%"}, "mean coordination number": {"bar": "missed, with an error in a change of 13% (15% among films), against a bar of 10% and 69% for predicting no change", "least_change_taken_as_resolved": "17%"}}}, "atoms_in_the_cell": {"Al": 6, "In": 4, "O": 63, "Sn": 24}, "density_g_per_cm3": 6.189, "youngs_modulus_gpa": 148.37, "mean_coordination": 5.676, "mean_bond_length_angstrom": 2.048, "formation_energy_ev_per_atom": -1.967, "static_dielectric_constant": 13.989, "refractive_index": 2.073, "bulk_modulus_gpa": 135.497, "shear_modulus_gpa": 56.307, "electronic_dielectric_constant": 4.109, "hse06_gap_between_levels_at_gamma_ev": 2.459, "failures": [], "structure_from_the_learned_potential": {"cubic_cell_side_angstrom": 10.645, "positions_angstrom": {"Al": [[0.079, 6.972, 7.153], [6.579, 10.467, 4.162], [8.826, 0.943, 5.653], [9.597, 5.658, 2.536], [10.4, 0.697, 7.769], [1.759, 1.325, 0.637]], "In": [[6.569, 1.222, 1.17], [1.525, 8.018, 2.164], [9.488, 2.394, 0.732], [4.493, 6.187, 7.227]], "O": [[1.702, 3.402, 5.625], [3.148, 4.606, 3.005], [7.358, 8.847, 7.685], [3.682, 5.147, 5.572], [3.572, 7.637, 2.12], [8.09, 8.234, 10.368], [8.293, 10.198, 4.667], [0.763, 5.518, 6.386], [0.652, 9.598, 3.619], [5.15, 1.465, 10.201], [2.0, 1.796, 3.253], [8.134, 0.697, 10.373], [2.329, 7.288, 4.473], [1.881, 9.566, 7.356], [1.095, 1.902, 7.857], [8.713, 4.899, 4.022], [10.324, 9.959, 8.868], [2.138, 6.063, 0.604], [8.211, 7.602, 4.998], [0.784, 2.727, 1.307], [3.375, 4.717, 8.343], [5.351, 10.615, 5.465], [7.118, 3.084, 0.204], [0.057, 0.6, 0.634], [9.234, 3.038, 9.316], [4.425, 2.445, 4.738], [6.623, 6.114, 7.017], [4.599, 8.03, 6.095], [5.643, 0.815, 2.982], [9.627, 2.289, 4.713], [7.588, 5.519, 9.815], [0.006, 8.166, 5.835], [5.159, 7.092, 9.029], [1.312, 7.215, 8.341], [2.493, 0.611, 5.588], [4.816, 4.741, 0.127], [0.465, 8.542, 0.401], [2.814, 2.874, 0.038], [2.277, 0.292, 9.718], [0.768, 4.564, 9.24], [9.285, 6.475, 8.123], [7.202, 1.636, 5.102], [9.639, 4.712, 0.959], [3.86, 2.291, 7.597], [8.276, 1.85, 2.348], [3.172, 8.526, 10.332], [3.295, 9.543, 3.992], [3.153, 0.409, 1.474], [10.337, 7.234, 2.881], [6.371, 0.819, 7.662], [8.83, 1.366, 7.399], [7.941, 6.339, 2.017], [6.259, 3.846, 2.651], [5.759, 6.817, 1.06], [4.262, 10.056, 8.389], [0.632, 4.891, 3.032], [6.134, 3.341, 8.133], [5.608, 6.213, 4.006], [6.157, 8.835, 3.4], [10.56, 0.313, 5.985], [5.906, 9.764, 0.704], [8.633, 9.382, 2.077], [6.505, 4.023, 5.294]], "Sn": [[7.882, 3.082, 3.837], [0.906, 1.757, 4.859], [9.546, 5.016, 9.585], [1.822, 5.283, 4.626], [9.502, 8.696, 4.008], [6.729, 4.972, 0.95], [1.694, 9.204, 5.342], [3.691, 0.806, 3.538], [2.767, 0.669, 7.673], [1.616, 3.993, 7.583], [4.417, 3.251, 9.456], [4.0, 6.727, 0.153], [4.189, 10.296, 10.49], [7.298, 5.958, 5.148], [7.317, 7.172, 8.696], [7.046, 8.231, 1.569], [7.52, 2.012, 8.903], [1.437, 8.884, 9.299], [5.663, 9.535, 7.099], [9.45, 9.752, 0.143], [4.812, 4.312, 4.043], [5.621, 2.181, 6.379], [1.916, 4.282, 1.385], [4.41, 7.865, 3.965]]}}, "structure_relaxed_by_dft": {"cubic_cell_side_angstrom": 10.631, "positions_angstrom": {"Al": [[0.07, 6.962, 7.134], [6.57, 10.455, 4.161], [8.811, 0.944, 5.648], [9.591, 5.661, 2.535], [10.38, 0.697, 7.758], [1.758, 1.318, 0.643]], "In": [[6.56, 1.219, 1.167], [1.524, 8.024, 2.149], [9.474, 2.389, 0.721], [4.479, 6.19, 7.22]], "O": [[1.689, 3.388, 5.614], [3.146, 4.599, 2.988], [7.351, 8.838, 7.677], [3.674, 5.131, 5.568], [3.563, 7.618, 2.116], [8.079, 8.224, 10.35], [8.279, 10.187, 4.666], [0.751, 5.502, 6.381], [0.656, 9.612, 3.619], [5.143, 1.462, 10.185], [2.02, 1.81, 3.235], [8.128, 0.695, 10.353], [2.335, 7.274, 4.49], [1.895, 9.537, 7.344], [1.089, 1.898, 7.849], [8.706, 4.893, 4.014], [10.308, 9.937, 8.846], [2.126, 6.058, 0.59], [8.188, 7.596, 4.979], [0.774, 2.715, 1.309], [3.371, 4.718, 8.332], [5.333, 10.604, 5.452], [7.105, 3.079, 0.205], [0.062, 0.584, 0.644], [9.211, 3.048, 9.292], [4.421, 2.443, 4.73], [6.616, 6.102, 7.013], [4.598, 8.021, 6.088], [5.643, 0.82, 2.978], [9.612, 2.293, 4.712], [7.582, 5.512, 9.809], [0.006, 8.154, 5.82], [5.151, 7.089, 9.023], [1.312, 7.189, 8.323], [2.491, 0.61, 5.58], [4.809, 4.735, 0.133], [0.452, 8.506, 0.385], [2.813, 2.864, 0.044], [2.272, 0.291, 9.706], [0.772, 4.534, 9.24], [9.271, 6.467, 8.107], [7.188, 1.632, 5.097], [9.649, 4.722, 0.956], [3.849, 2.293, 7.588], [8.269, 1.846, 2.344], [3.163, 8.511, 10.317], [3.292, 9.527, 3.981], [3.15, 0.398, 1.477], [10.331, 7.237, 2.881], [6.353, 0.823, 7.652], [8.809, 1.366, 7.392], [7.936, 6.329, 2.017], [6.25, 3.836, 2.648], [5.75, 6.811, 1.058], [4.259, 10.043, 8.381], [0.626, 4.887, 3.033], [6.125, 3.35, 8.122], [5.604, 6.202, 4.003], [6.146, 8.829, 3.395], [10.541, 0.313, 5.977], [5.9, 9.747, 0.703], [8.624, 9.378, 2.074], [6.498, 4.015, 5.293]], "Sn": [[7.874, 3.075, 3.833], [0.906, 1.741, 4.831], [9.54, 5.018, 9.573], [1.815, 5.27, 4.622], [9.492, 8.697, 4.004], [6.72, 4.968, 0.952], [1.701, 9.181, 5.333], [3.697, 0.802, 3.545], [2.761, 0.668, 7.666], [1.62, 3.984, 7.574], [4.411, 3.25, 9.447], [3.993, 6.715, 0.155], [4.181, 10.282, 10.479], [7.294, 5.946, 5.146], [7.303, 7.16, 8.687], [7.042, 8.217, 1.57], [7.5, 2.011, 8.892], [1.435, 8.86, 9.277], [5.654, 9.527, 7.089], [9.439, 9.732, 0.14], [4.801, 4.308, 4.036], [5.613, 2.195, 6.373], [1.9, 4.276, 1.376], [4.408, 7.851, 3.958]]}}, "run_times": ["melt and quench on the learned potential PET-MAD-S 1.6 (102 atoms): 7,027 s on 4 vCPUs (Intel Xeon).", "r²SCAN response to a field in our DFT code, 4 runs (97 to 102 atoms): 25 to 28 s each on one H100."]}